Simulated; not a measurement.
{"formula": "VB", "space_group": "Cmcm", "property": "Raman spectrum", "method": {"name": "harmonic modes at Γ, from force constants by perturbation theory in r²SCAN", "program": "The DFT code, with our own scripts for the modes and their symmetries", "known_error": "In our tests on 8 metals, half of 23 measured Raman lines were met within 2.1%, but three were 13 to 15% off."}, "notes": ["The lines' areas aren't calculated.", "The k-points can move a metal's low modes far: in our tests a denser mesh raised one by half in one metal, and made a large imaginary one real in another."], "caution": "Some of these results are doubtful; see the notes after them.", "values": {"lines_allowed_by_symmetry": 6, "strongest_line_cm-1": null, "strongest_line_percent_of_area": null, "strongest_line_efficiency_1e-9_per_cm_per_sr": null, "total_efficiency_1e-9_per_cm_per_sr": null, "lines": [{"frequency_cm-1": 287, "symmetry": "B3g", "kinetic_energy_and_motion": "V 98%"}, {"frequency_cm-1": 307, "symmetry": "B1g", "kinetic_energy_and_motion": "V 96%"}, {"frequency_cm-1": 368, "symmetry": "Ag", "kinetic_energy_and_motion": "V 98%"}, {"frequency_cm-1": 612, "symmetry": "B1g", "kinetic_energy_and_motion": "B 96%"}, {"frequency_cm-1": 682, "symmetry": "Ag", "kinetic_energy_and_motion": "B 98%; stretches B–B"}, {"frequency_cm-1": 791, "symmetry": "B3g", "kinetic_energy_and_motion": "B 98%; stretches B–B"}], "optical_modes_by_where_symmetry_allows_them": {"Raman": "2Ag + 2B1g + 2B3g", "infrared": "B1u + B2u + B3u"}}, "structure": {"cell": {"a": 3.031, "b": 8.004, "c": 2.957}, "sites": [["V", "4c", 0, 0.1476, 0.25], ["B", "4c", 0, 0.4373, 0.25]], "relaxed_in": "r²SCAN", "starting_structure": "a measured one from the Crystallography Open Database"}, "ground_state": {"method": "r²SCAN", "program": "dft", "energy_above_hull_meV_per_atom": 0, "magnetic_order": "none"}, "notes_on_the_results": {"notes": ["In r²SCAN the crystal has no gap, so any laser would be in resonance.", "A separate calculation of its harmonic spectrum, by frozen waves, found no imaginary mode at its own wavevectors."]}, "run_times": {"this_property": ["r²SCAN DFPT Γ-point phonons with their ground state (4 atoms, 5,760 k-points): 1.8 min on 16 vCPUs (AMD EPYC)."]}}